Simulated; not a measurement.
{"subject": "A step of wet etching: the Si–N bond of Si(NHSiH₃)₂F–NHSiH₃, attacked in water by F⁻, with 3 further water molecules", "context": "The cluster is a free molecule that stands for one site of silicon nitride, with no lattice to hold it. The etchant is met in ammonium fluoride and buffered HF. Clusters and etchants are crossed systematically, so this needn't be a workable etch, and one step's rate isn't a film's etch rate.", "cluster_smiles": "F[Si:1](N[SiH3])(N[SiH3])[NH:2][SiH3]", "etchant_smiles": "[F-:3]", "numbered_atoms": "1 is the centre, 2 leaves it, and 3 or an atom like it attacks. Protons on N, O, S and halogens are free to move, so the names are of the starting forms.", "total_charge": -1, "method": {"search": "A learned potential (OrbMol-v2), with a correction for the solvent that we fitted to DFT, searched at random for the complexes, intermediates and saddles, with protons passing directly or by way of the other molecules. It kept only paths on which the named etchant breaks the named bond, though a water may bind the centre too, and which leave the cluster's other bonds whole. So an attack by another of the molecules, on another bond or on a capping group may be faster. Most of that search ran on a quicker network that we taught to copy the potential, which then refined the lowest. All structures are closed shells, so no path by way of radicals, or of the solid's own electrons and holes, was searched.", "structures_and_vibrations": "B3LYP-D4 in PySCF, in a C-PCM continuum of water with SMD's radii (but at least 2 Å for metals), then converged the lowest candidates, followed each saddle downhill to both its ends by relaxations in short steps, and gave the vibrations, by differences of its forces. Its basis is def2-SVP on H to F, and def2-TZVP on heavier atoms without the main groups' f functions, with diffuse functions on N, chalcogens and halogens. Every structure, vibration and energy here is from DFT or beyond. ", "energies": "Final energies are single points by PySCF, in the def2-TZVPD basis with density fitting, in SMD's continuum of water at 25 °C, with SMD18's radii for Br and I and at least 2 Å for each metal. Elements past Kr have def2's scalar-relativistic core potentials, and there is no other relativity, no spin–orbit coupling and no counterpoise correction. The second continuum is C-PCM, with 1.2 times the van der Waals radii (1.32 Å for H, and at least 2.4 Å for metals) and no surface tensions. The values in a vacuum are on the same structures. There most ions with two or more negative charges don't bind their last electrons, which only the basis holds in. CCSD(T) is a composite estimate of its basis limit in a vacuum, with ωB97M-V's solvation energy added: Hartree–Fock in quadruple zeta, MP2's correlation extrapolated from triple and quadruple zeta (both by PySCF), and Psi4's DLPNO-CCSD(T) less its local MP2 in triple zeta, with its normal cut-offs, but for a tight one on pairs and looser ones on triples. The bases are jun-cc-pV(n+d)Z for H, B to F and Al to Cl, cc-pwCVnZ for the d block, and aug-cc-pwCVnZ less its highest diffuse shell for the heavier p block, with core potentials from Cu on. The d block's outer cores and the heavier p block's d shells are correlated, and other cores are frozen. On 14 small reactions of ours, the local approximation was 0.014 eV (0.6% of their mean size) from canonical CCSD(T) on average, and at most 0.04 eV (3%), and bound every complex a little too weakly.", "charges_and_bond_orders": "Charges, Wiberg's bond orders (both in intrinsic atomic orbitals) and frontier levels are ωB97M-V's in SMD. Atoms are numbered by their lines in that point's own structure, and angles are in degrees.", "free_energies": "A free energy adds to each method's energy the zero-point and thermal terms of a rigid rotor and harmonic oscillator, with Grimme's free-rotor entropy for soft modes, at 1 mol/L. Each state is the lowest arrangement that was found for it, with no symmetry number or entropy of conformers, so values are for one bond. Changes of conformer and of hydrogen bonds, the moves of protons away from an intermediate's centre or within the reactants' and products' complexes, and a metal's uptake of water are all taken to be fast.", "barriers_and_rates": "The barrier is the largest rise in free energy along the path, from the separate reactants, their complex, or any intermediate that is reached before that rise's top. B3LYP-D4, with estimated thermal terms, judges which minima off the path are so reached. But where such a minimum seemed deep enough to raise the barrier, and its way in lay within about 30 kJ/mol of that top, ωB97M-V at 25 °C settles it for all methods. Every method's barrier is along the path that is lowest by ωB97M-V, which needn't be its own lowest. Rates are Eyring's, with no tunnelling or recrossing. The continuum is that of pure water at 25 °C at every temperature, which is a rough stand-in for a hot or concentrated bath, and its own entropy is counted in the energy. Bringing molecules together costs a gas's entropy here, so a barrier from the separate reactants probably grows too fast with temperature, by roughly 15 kJ/mol in 100 K, and these rates give no reliable activation energy."}, "known_errors": "These calculations missed their check against measurements, in every method. On 31 measured rates of molecules in water, ωB97M-V's barriers are 13 kJ/mol (17%) off on average, which is over a hundredfold in rate. It orders 49 of 53 clearly different pairs of molecules' rates rightly, but its differences are about as far off as the measured ones are large. Against 19 etch rates of Si, Ge and their compounds, each taken as one site's barrier, it's 27 kJ/mol (30%) off, and orders only 16 of 21 clear pairs rightly, so it doesn't predict selectivities. Its 22 activation energies are 30 kJ/mol (51%) too low on average. No molecule tested an oxidation, fluoride's attack on Si, or any bond of Si or Ge but Si–O, and nothing tested HfO₂, ZrO₂, a low-k film or any III–V compound but AlN. For Si–N bonds, ωB97M-V's barriers are 38 kJ/mol (40%) too low on average against six etch rates of silicon nitride, and they wrongly make it faster than silica in dilute HF. In our own tests, three new searches in place of the one, with an earlier and less thorough way of following them up, moved 102 barriers by 4 kJ/mol (6%) on average, 13 of them by over 10, and by at most 26. Converging and vibrating the structures again in a triple-zeta basis on every atom moved 21 smaller cases' barriers by 1.2 kJ/mol (1.4%) on average, and by at most 4. The forces leave out the grid's response. Adding it, on a finer grid, moved 34 structures' free energies by 0.3 kJ/mol on average (0.4% of a typical barrier), and by at most 3.", "separate_reactants": {"about": "The zero of every level is the cluster alone at 1 mol/L, and the etchant together with its waters at 1 mol/L, each in the continuum.", "cluster": {"centre": "Si2", "centre's_charge": 1.86, "centre's_neighbours": [{"atoms": "Si2–N7", "group": "NH(Si), which leaves", "length_ang": 1.703, "bond_order": 0.79, "charge": -1.2, "hydrogen_bonds_accepted": 0}, {"atoms": "Si2–F1", "group": "F", "length_ang": 1.627, "bond_order": 0.61, "charge": -0.59, "hydrogen_bonds_accepted": 0, "angle_from_the_leaving_atom": 109}, {"atoms": "Si2–N3", "group": "NH(Si)", "length_ang": 1.703, "bond_order": 0.79, "charge": -1.2, "hydrogen_bonds_accepted": 0, "angle_from_the_leaving_atom": 111}, {"atoms": "Si2–N5", "group": "NH(Si)", "length_ang": 1.704, "bond_order": 0.79, "charge": -1.2, "hydrogen_bonds_accepted": 0, "angle_from_the_leaving_atom": 110}], "highest_filled_eV": -10.02, "lowest_empty_eV": 0.86}, "etchant_with_its_waters": {"molecules": "F⁻ + 3 H₂O", "highest_filled_eV": -11.043, "imaginary_modes_counted_as_real_per_cm": ["44i"]}}, "mechanism": "associative: the centre takes a new group, and the bond breaks afterwards", "lowest_path_found": [{"point": "the reactants' complex", "molecules": "Si₄H₁₂N₃F + F⁻ + 3 H₂O", "free_energy_at_25_C_kJ_per_mol": {"ωB97M-V": 23.5, "PBE0-D3(BJ)": 22.8, "r²SCAN-D4": 19.1, "LC-ωPBE-D3(BJ)": 27.6, "CCSD(T)": 27.4, "ωB97M-V in C-PCM": 26.3}, "energy_without_thermal_terms_by_ωB97M-V_kJ_per_mol": -38.9, "centre": "Si2", "centre's_charge": 1.84, "centre's_neighbours": [{"atoms": "Si2–N7", "group": "NH(Si), which leaves", "length_ang": 1.711, "bond_order": 0.77, "charge": -1.2, "hydrogen_bonds_accepted": 0}, {"atoms": "Si2–F1", "group": "F", "length_ang": 1.635, "bond_order": 0.59, "charge": -0.59, "hydrogen_bonds_accepted": 0, "angle_from_the_leaving_atom": 105}, {"atoms": "Si2–N3", "group": "NH(Si)", "length_ang": 1.7, "bond_order": 0.81, "charge": -1.2, "hydrogen_bonds_accepted": 0, "angle_from_the_leaving_atom": 111}, {"atoms": "Si2–N5", "group": "NH(Si)", "length_ang": 1.7, "bond_order": 0.81, "charge": -1.21, "hydrogen_bonds_accepted": 0, "angle_from_the_leaving_atom": 112}]}, {"point": "saddle 1", "what": "Between the two ends of its descents, Si2–O12 forms and H30 moves from O12 to F9.", "unstable_mode_per_cm": "82i", "that_mode_mostly_changes": ["Si2–O12"], "free_energy_at_25_C_kJ_per_mol": {"ωB97M-V": 65.4, "PBE0-D3(BJ)": 71.2, "r²SCAN-D4": 60.2, "LC-ωPBE-D3(BJ)": 73.7, "CCSD(T)": 72.9, "ωB97M-V in C-PCM": 65.0}, "energy_without_thermal_terms_by_ωB97M-V_kJ_per_mol": -8.3, "centre": "Si2", "centre's_charge": 1.81, "centre's_neighbours": [{"atoms": "Si2–N7", "group": "NH(Si), which leaves", "length_ang": 1.716, "bond_order": 0.77, "charge": -1.19, "hydrogen_bonds_accepted": 0}, {"atoms": "Si2–F1", "group": "F", "length_ang": 1.666, "bond_order": 0.53, "charge": -0.6, "hydrogen_bonds_accepted": 0, "angle_from_the_leaving_atom": 97}, {"atoms": "Si2–N3", "group": "NH(Si)", "length_ang": 1.73, "bond_order": 0.75, "charge": -1.18, "hydrogen_bonds_accepted": 1, "angle_from_the_leaving_atom": 118}, {"atoms": "Si2–N5", "group": "NH(Si)", "length_ang": 1.711, "bond_order": 0.79, "charge": -1.19, "hydrogen_bonds_accepted": 0, "angle_from_the_leaving_atom": 119}, {"atoms": "Si2–O12", "group": "OH₂", "length_ang": 2.479, "bond_order": 0.15, "charge": -0.75, "hydrogen_bonds_accepted": 1, "angle_from_the_leaving_atom": 81}], "other_changing_bonds": [{"atoms": "F9–H30", "length_ang": 1.476, "bond_order": 0.18}, {"atoms": "O12–H30", "length_ang": 1.021, "bond_order": 0.67}]}, {"point": "intermediate 1", "what": "an adduct", "molecules": "Si₄H₁₃N₃OF⁻ + HF + 2 H₂O", "free_energy_at_25_C_kJ_per_mol": {"ωB97M-V": 40.4, "PBE0-D3(BJ)": 43.6, "r²SCAN-D4": 31.9, "LC-ωPBE-D3(BJ)": 46.1, "CCSD(T)": 47.3, "ωB97M-V in C-PCM": 37.6}, "centre": "Si2", "centre's_charge": 1.77, "centre's_neighbours": [{"atoms": "Si2–N7", "group": "NH(Si), which leaves", "length_ang": 1.767, "bond_order": 0.69, "charge": -1.16, "hydrogen_bonds_accepted": 1}, {"atoms": "Si2–F1", "group": "F", "length_ang": 1.765, "bond_order": 0.41, "charge": -0.62, "hydrogen_bonds_accepted": 0, "angle_from_the_leaving_atom": 88}, {"atoms": "Si2–N3", "group": "NH(Si)", "length_ang": 1.738, "bond_order": 0.74, "charge": -1.18, "hydrogen_bonds_accepted": 0, "angle_from_the_leaving_atom": 119}, {"atoms": "Si2–N5", "group": "NH(Si)", "length_ang": 1.743, "bond_order": 0.74, "charge": -1.18, "hydrogen_bonds_accepted": 0, "angle_from_the_leaving_atom": 119}, {"atoms": "Si2–O12", "group": "OH", "length_ang": 1.842, "bond_order": 0.47, "charge": -0.8, "hydrogen_bonds_accepted": 1, "angle_from_the_leaving_atom": 92}]}, {"point": "saddle 2", "what": "Between the two ends of its descents, H13 moves from O11 to N3 and H28 moves from F9 to O11.", "unstable_mode_per_cm": "976i", "that_mode_mostly_changes": ["N3–H13", "O11–H13", "F9–H28", "O11–H28"], "free_energy_at_25_C_kJ_per_mol": {"ωB97M-V": 72.5, "PBE0-D3(BJ)": 70.3, "r²SCAN-D4": 55.0, "LC-ωPBE-D3(BJ)": 74.3, "CCSD(T)": 84.3, "ωB97M-V in C-PCM": 72.5}, "energy_without_thermal_terms_by_ωB97M-V_kJ_per_mol": 6.5, "centre": "Si2", "centre's_charge": 1.77, "centre's_neighbours": [{"atoms": "Si2–N7", "group": "NH(Si), which leaves", "length_ang": 1.737, "bond_order": 0.75, "charge": -1.17, "hydrogen_bonds_accepted": 0}, {"atoms": "Si2–F1", "group": "F", "length_ang": 1.871, "bond_order": 0.34, "charge": -0.61, "hydrogen_bonds_accepted": 1, "angle_from_the_leaving_atom": 85}, {"atoms": "Si2–N3", "group": "NH(Si)", "length_ang": 1.829, "bond_order": 0.58, "charge": -1.08, "hydrogen_bonds_accepted": 1, "angle_from_the_leaving_atom": 116}, {"atoms": "Si2–N5", "group": "NH(Si)", "length_ang": 1.738, "bond_order": 0.76, "charge": -1.17, "hydrogen_bonds_accepted": 0, "angle_from_the_leaving_atom": 128}, {"atoms": "Si2–O12", "group": "OH", "length_ang": 1.723, "bond_order": 0.63, "charge": -0.97, "hydrogen_bonds_accepted": 0, "angle_from_the_leaving_atom": 93}], "other_changing_bonds": [{"atoms": "N3–H13", "length_ang": 1.364, "bond_order": 0.36}, {"atoms": "F9–H28", "length_ang": 1.193, "bond_order": 0.36}, {"atoms": "O11–H13", "length_ang": 1.165, "bond_order": 0.48}, {"atoms": "O11–H28", "length_ang": 1.158, "bond_order": 0.48}]}, {"point": "intermediate 2", "what": "an adduct", "molecules": "Si₄H₁₄N₃OF + F⁻ + 2 H₂O", "energy_without_thermal_terms_by_ωB97M-V_kJ_per_mol": -57.5, "note": "It's the same molecule as intermediate 7, but for its conformer and any protons away from the centre, with a like group named as the one that leaves. So no saddle need be crossed between them.", "centre": "Si2", "centre's_charge": 1.78, "centre's_neighbours": [{"atoms": "Si2–N7", "group": "NH(Si), which leaves", "length_ang": 1.733, "bond_order": 0.76, "charge": -1.18, "hydrogen_bonds_accepted": 0}, {"atoms": "Si2–F1", "group": "F", "length_ang": 1.739, "bond_order": 0.45, "charge": -0.62, "hydrogen_bonds_accepted": 0, "angle_from_the_leaving_atom": 90}, {"atoms": "Si2–N3", "group": "NH₂(Si)", "length_ang": 1.998, "bond_order": 0.43, "charge": -0.95, "hydrogen_bonds_accepted": 0, "angle_from_the_leaving_atom": 91}, {"atoms": "Si2–N5", "group": "NH(Si)", "length_ang": 1.743, "bond_order": 0.73, "charge": -1.17, "hydrogen_bonds_accepted": 1, "angle_from_the_leaving_atom": 123}, {"atoms": "Si2–O10", "group": "OH", "length_ang": 1.686, "bond_order": 0.69, "charge": -0.88, "hydrogen_bonds_accepted": 1, "angle_from_the_leaving_atom": 119}]}, {"point": "saddle 3", "what": "Between the two ends of its descents, Si2–F9 forms.", "unstable_mode_per_cm": "144i", "that_mode_mostly_changes": ["Si2–F9"], "free_energy_at_25_C_kJ_per_mol": {"ωB97M-V": 76.5, "PBE0-D3(BJ)": 90.3, "r²SCAN-D4": 72.7, "LC-ωPBE-D3(BJ)": 88.9, "CCSD(T)": 89.1, "ωB97M-V in C-PCM": 77.1}, "energy_without_thermal_terms_by_ωB97M-V_kJ_per_mol": -4.4, "centre": "Si2", "centre's_charge": 1.79, "centre's_neighbours": [{"atoms": "Si2–N7", "group": "NH(Si), which leaves", "length_ang": 1.768, "bond_order": 0.66, "charge": -1.2, "hydrogen_bonds_accepted": 0}, {"atoms": "Si2–F1", "group": "F", "length_ang": 1.718, "bond_order": 0.48, "charge": -0.62, "hydrogen_bonds_accepted": 0, "angle_from_the_leaving_atom": 94}, {"atoms": "Si2–N3", "group": "NH₂(Si)", "length_ang": 2.009, "bond_order": 0.41, "charge": -0.92, "hydrogen_bonds_accepted": 0, "angle_from_the_leaving_atom": 93}, {"atoms": "Si2–N5", "group": "NH(Si)", "length_ang": 1.773, "bond_order": 0.7, "charge": -1.17, "hydrogen_bonds_accepted": 0, "angle_from_the_leaving_atom": 108}, {"atoms": "Si2–F9", "group": "F", "length_ang": 2.286, "bond_order": 0.19, "charge": -0.66, "hydrogen_bonds_accepted": 2, "angle_from_the_leaving_atom": 166}, {"atoms": "Si2–O12", "group": "OH", "length_ang": 1.72, "bond_order": 0.62, "charge": -0.92, "hydrogen_bonds_accepted": 0, "angle_from_the_leaving_atom": 96}]}, {"point": "intermediate 3", "what": "an adduct", "molecules": "Si₄H₁₄N₃OF₂⁻ + 2 H₂O", "free_energy_at_25_C_kJ_per_mol": {"ωB97M-V": 46.5, "PBE0-D3(BJ)": 56.9, "r²SCAN-D4": 42.8, "LC-ωPBE-D3(BJ)": 54.8, "CCSD(T)": 57.9, "ωB97M-V in C-PCM": 44.9}, "energy_without_thermal_terms_by_ωB97M-V_kJ_per_mol": -43.6, "note": "It's the same molecule as intermediate 4, but for its conformer and any protons away from the centre, with a like group named as the one that leaves. So no saddle need be crossed between them.", "centre": "Si2", "centre's_charge": 1.81, "centre's_neighbours": [{"atoms": "Si2–N7", "group": "NH(Si), which leaves", "length_ang": 1.812, "bond_order": 0.59, "charge": -1.18, "hydrogen_bonds_accepted": 0}, {"atoms": "Si2–F1", "group": "F", "length_ang": 1.735, "bond_order": 0.47, "charge": -0.66, "hydrogen_bonds_accepted": 0, "angle_from_the_leaving_atom": 90}, {"atoms": "Si2–N3", "group": "NH(Si)", "length_ang": 1.837, "bond_order": 0.61, "charge": -1.14, "hydrogen_bonds_accepted": 1, "angle_from_the_leaving_atom": 96}, {"atoms": "Si2–N5", "group": "NH₂(Si)", "length_ang": 2.074, "bond_order": 0.36, "charge": -0.92, "hydrogen_bonds_accepted": 0, "angle_from_the_leaving_atom": 91}, {"atoms": "Si2–F9", "group": "F", "length_ang": 1.738, "bond_order": 0.48, "charge": -0.66, "hydrogen_bonds_accepted": 0, "angle_from_the_leaving_atom": 174}, {"atoms": "Si2–O12", "group": "OH", "length_ang": 1.774, "bond_order": 0.54, "charge": -0.89, "hydrogen_bonds_accepted": 1, "angle_from_the_leaving_atom": 89}]}, {"point": "intermediate 4", "what": "an adduct", "molecules": "Si₄H₁₄N₃OF₂⁻ + 2 H₂O", "free_energy_at_25_C_kJ_per_mol": {"ωB97M-V": 43.3, "PBE0-D3(BJ)": 57.7, "r²SCAN-D4": 38.9, "LC-ωPBE-D3(BJ)": 56.3, "CCSD(T)": 53.4, "ωB97M-V in C-PCM": 46.0}, "energy_without_thermal_terms_by_ωB97M-V_kJ_per_mol": -43.7, "note": "It's the same molecule as intermediate 3, but for its conformer and any protons away from the centre, with a like group named as the one that leaves. So no saddle need be crossed between them.", "centre": "Si2", "centre's_charge": 1.8, "centre's_neighbours": [{"atoms": "Si2–N7", "group": "NH₂(Si), which leaves", "length_ang": 2.142, "bond_order": 0.33, "charge": -0.93, "hydrogen_bonds_accepted": 0}, {"atoms": "Si2–F1", "group": "F", "length_ang": 1.74, "bond_order": 0.45, "charge": -0.62, "hydrogen_bonds_accepted": 0, "angle_from_the_leaving_atom": 82}, {"atoms": "Si2–N3", "group": "NH(Si)", "length_ang": 1.795, "bond_order": 0.62, "charge": -1.18, "hydrogen_bonds_accepted": 0, "angle_from_the_leaving_atom": 91}, {"atoms": "Si2–N5", "group": "NH(Si)", "length_ang": 1.827, "bond_order": 0.61, "charge": -1.15, "hydrogen_bonds_accepted": 1, "angle_from_the_leaving_atom": 171}, {"atoms": "Si2–F9", "group": "F", "length_ang": 1.757, "bond_order": 0.46, "charge": -0.62, "hydrogen_bonds_accepted": 1, "angle_from_the_leaving_atom": 82}, {"atoms": "Si2–O12", "group": "OH", "length_ang": 1.75, "bond_order": 0.59, "charge": -0.96, "hydrogen_bonds_accepted": 0, "angle_from_the_leaving_atom": 86}], "imaginary_modes_counted_as_real_per_cm": ["22i"]}, {"point": "saddle 4", "what": "Between the two ends of its descents, Si2–N7 breaks.", "unstable_mode_per_cm": "85i", "that_mode_mostly_changes": ["Si2–N7"], "free_energy_at_25_C_kJ_per_mol": {"ωB97M-V": 44.1, "PBE0-D3(BJ)": 59.7, "r²SCAN-D4": 40.4, "LC-ωPBE-D3(BJ)": 59.7, "CCSD(T)": 54.2, "ωB97M-V in C-PCM": 45.1}, "energy_without_thermal_terms_by_ωB97M-V_kJ_per_mol": -40.4, "centre": "Si2", "centre's_charge": 1.82, "centre's_neighbours": [{"atoms": "Si2–N7", "group": "NH₂(Si), which leaves", "length_ang": 2.474, "bond_order": 0.18, "charge": -0.97, "hydrogen_bonds_accepted": 0}, {"atoms": "Si2–F1", "group": "F", "length_ang": 1.717, "bond_order": 0.48, "charge": -0.62, "hydrogen_bonds_accepted": 0, "angle_from_the_leaving_atom": 79}, {"atoms": "Si2–N3", "group": "NH(Si)", "length_ang": 1.781, "bond_order": 0.65, "charge": -1.18, "hydrogen_bonds_accepted": 0, "angle_from_the_leaving_atom": 88}, {"atoms": "Si2–N5", "group": "NH(Si)", "length_ang": 1.801, "bond_order": 0.63, "charge": -1.16, "hydrogen_bonds_accepted": 1, "angle_from_the_leaving_atom": 172}, {"atoms": "Si2–F9", "group": "F", "length_ang": 1.74, "bond_order": 0.48, "charge": -0.61, "hydrogen_bonds_accepted": 1, "angle_from_the_leaving_atom": 80}, {"atoms": "Si2–O12", "group": "OH", "length_ang": 1.733, "bond_order": 0.62, "charge": -0.95, "hydrogen_bonds_accepted": 0, "angle_from_the_leaving_atom": 82}]}, {"point": "the products' complex", "molecules": "Si₃H₉N₂OF₂⁻ + SiH₅N + 2 H₂O", "free_energy_at_25_C_kJ_per_mol": {"ωB97M-V": -22.6, "PBE0-D3(BJ)": -13.0, "r²SCAN-D4": -27.8, "LC-ωPBE-D3(BJ)": -10.8, "CCSD(T)": -17.0, "ωB97M-V in C-PCM": -20.7}, "energy_without_thermal_terms_by_ωB97M-V_kJ_per_mol": -106.6, "centre": "Si2", "centre's_charge": 1.85, "centre's_neighbours": [{"atoms": "Si2–N7", "group": "NH₂(Si), which leaves", "length_ang": 3.887, "bond_order": 0, "charge": -1.0, "hydrogen_bonds_accepted": 1}, {"atoms": "Si2–F1", "group": "F", "length_ang": 1.767, "bond_order": 0.44, "charge": -0.64, "hydrogen_bonds_accepted": 1}, {"atoms": "Si2–N3", "group": "NH(Si)", "length_ang": 1.737, "bond_order": 0.73, "charge": -1.19, "hydrogen_bonds_accepted": 0}, {"atoms": "Si2–N5", "group": "NH(Si)", "length_ang": 1.746, "bond_order": 0.71, "charge": -1.19, "hydrogen_bonds_accepted": 1}, {"atoms": "Si2–F9", "group": "F", "length_ang": 1.741, "bond_order": 0.44, "charge": -0.64, "hydrogen_bonds_accepted": 0}, {"atoms": "Si2–O12", "group": "OH", "length_ang": 1.687, "bond_order": 0.69, "charge": -0.93, "hydrogen_bonds_accepted": 0}]}], "barrier": {"at_25_C_kJ_per_mol": {"ωB97M-V": 76.5, "PBE0-D3(BJ)": 90.3, "r²SCAN-D4": 72.7, "LC-ωPBE-D3(BJ)": 88.9, "CCSD(T)": 89.1, "ωB97M-V in C-PCM": 77.1}, "range_over_the_methods_kJ_per_mol": 17.6, "that_range_as_percent_of_ωB97M-V's_barrier": 23, "by_ωB97M-V_it_runs": "from the separate reactants to saddle 3", "its_parts_by_ωB97M-V_kJ_per_mol": {"energy_in_a_vacuum": -72.2, "the_continuum": 67.8, "zero_point_energy": 16.2, "thermal_enthalpy": -5.9, "minus_T_times_entropy": 70.6}, "the_same_rise_by_the_structures'_B3LYP-D4_kJ_per_mol": 105.4}, "rates": [{"celsius": 25, "barrier_by_ωB97M-V_kJ_per_mol": 76.5, "log10_of_the_rate_per_second_with_1_mol_per_L_of_etchant": {"ωB97M-V": -0.6, "PBE0-D3(BJ)": -3.0, "r²SCAN-D4": 0.1, "LC-ωPBE-D3(BJ)": -2.8, "CCSD(T)": -2.8, "ωB97M-V in C-PCM": -0.7}, "log10_of_the_dilute_rate_constant_from_the_separate_reactants_by_ωB97M-V_L_per_mol_s": -0.6}, {"celsius": 80, "barrier_by_ωB97M-V_kJ_per_mol": 88.7, "log10_of_the_rate_per_second_with_1_mol_per_L_of_etchant": {"ωB97M-V": -0.3, "PBE0-D3(BJ)": -2.3, "r²SCAN-D4": 0.3, "LC-ωPBE-D3(BJ)": -2.1, "CCSD(T)": -2.1, "ωB97M-V in C-PCM": -0.3}}], "another_path": {"mechanism": "associative: the centre takes a new group, and the bond breaks afterwards", "points": ["the reactants' complex", {"point": "saddle 5", "what": "Between the two ends of its descents, Si2–F9 forms.", "unstable_mode_per_cm": "104i", "that_mode_mostly_changes": ["Si2–F9"], "free_energy_at_25_C_kJ_per_mol": {"PBE0-D3(BJ)": 41.7, "r²SCAN-D4": 29.7, "LC-ωPBE-D3(BJ)": 42.5, "CCSD(T)": 39.1, "ωB97M-V in C-PCM": 37.2}, "energy_without_thermal_terms_by_ωB97M-V_kJ_per_mol": -27.7, "centre": "Si2", "centre's_charge": 1.81, "centre's_neighbours": [{"atoms": "Si2–N7", "group": "NH(Si), which leaves", "length_ang": 1.713, "bond_order": 0.79, "charge": -1.18, "hydrogen_bonds_accepted": 0}, {"atoms": "Si2–F1", "group": "F", "length_ang": 1.67, "bond_order": 0.53, "charge": -0.61, "hydrogen_bonds_accepted": 0, "angle_from_the_leaving_atom": 97}, {"atoms": "Si2–N3", "group": "NH(Si)", "length_ang": 1.718, "bond_order": 0.77, "charge": -1.19, "hydrogen_bonds_accepted": 0, "angle_from_the_leaving_atom": 116}, {"atoms": "Si2–N5", "group": "NH(Si)", "length_ang": 1.716, "bond_order": 0.77, "charge": -1.18, "hydrogen_bonds_accepted": 0, "angle_from_the_leaving_atom": 123}, {"atoms": "Si2–F9", "group": "F", "length_ang": 2.385, "bond_order": 0.15, "charge": -0.64, "hydrogen_bonds_accepted": 3, "angle_from_the_leaving_atom": 79}]}, {"point": "intermediate 5", "what": "an adduct", "molecules": "Si₄H₁₂N₃F₂⁻ + 3 H₂O", "free_energy_at_25_C_kJ_per_mol": {"ωB97M-V": 4.8, "PBE0-D3(BJ)": 13.9, "r²SCAN-D4": 1.0, "LC-ωPBE-D3(BJ)": 16.5, "CCSD(T)": 8.8, "ωB97M-V in C-PCM": 3.2}, "energy_without_thermal_terms_by_ωB97M-V_kJ_per_mol": -77.7, "centre": "Si2", "centre's_charge": 1.81, "centre's_neighbours": [{"atoms": "Si2–N7", "group": "NH(Si), which leaves", "length_ang": 1.766, "bond_order": 0.68, "charge": -1.17, "hydrogen_bonds_accepted": 1}, {"atoms": "Si2–F1", "group": "F", "length_ang": 1.768, "bond_order": 0.41, "charge": -0.63, "hydrogen_bonds_accepted": 0, "angle_from_the_leaving_atom": 88}, {"atoms": "Si2–N3", "group": "NH(Si)", "length_ang": 1.742, "bond_order": 0.74, "charge": -1.18, "hydrogen_bonds_accepted": 0, "angle_from_the_leaving_atom": 120}, {"atoms": "Si2–N5", "group": "NH(Si)", "length_ang": 1.74, "bond_order": 0.73, "charge": -1.18, "hydrogen_bonds_accepted": 0, "angle_from_the_leaving_atom": 119}, {"atoms": "Si2–F9", "group": "F", "length_ang": 1.753, "bond_order": 0.45, "charge": -0.63, "hydrogen_bonds_accepted": 1, "angle_from_the_leaving_atom": 91}]}, {"point": "saddle 6", "what": "Between the two ends of its descents, H27 moves from O11 to N7.", "unstable_mode_per_cm": "890i", "that_mode_mostly_changes": ["O11–H27", "N7–H27"], "free_energy_at_25_C_kJ_per_mol": {"ωB97M-V": 57.6, "PBE0-D3(BJ)": 59.0, "r²SCAN-D4": 41.4, "LC-ωPBE-D3(BJ)": 64.7, "CCSD(T)": 63.8, "ωB97M-V in C-PCM": 55.6}, "energy_without_thermal_terms_by_ωB97M-V_kJ_per_mol": -13.4, "note": "By ωB97M-V, with the thermal terms, it lies under a neighbouring minimum, and so is no barrier from that side.", "centre": "Si2", "centre's_charge": 1.82, "centre's_neighbours": [{"atoms": "Si2–N7", "group": "NH₂(Si), which leaves", "length_ang": 1.92, "bond_order": 0.51, "charge": -1.03, "hydrogen_bonds_accepted": 0}, {"atoms": "Si2–F1", "group": "F", "length_ang": 1.746, "bond_order": 0.45, "charge": -0.63, "hydrogen_bonds_accepted": 0, "angle_from_the_leaving_atom": 177}, {"atoms": "Si2–N3", "group": "NH(Si)", "length_ang": 1.732, "bond_order": 0.76, "charge": -1.18, "hydrogen_bonds_accepted": 0, "angle_from_the_leaving_atom": 92}, {"atoms": "Si2–N5", "group": "NH(Si)", "length_ang": 1.735, "bond_order": 0.74, "charge": -1.18, "hydrogen_bonds_accepted": 0, "angle_from_the_leaving_atom": 93}, {"atoms": "Si2–F9", "group": "F", "length_ang": 1.665, "bond_order": 0.56, "charge": -0.6, "hydrogen_bonds_accepted": 0, "angle_from_the_leaving_atom": 89}], "other_changing_bonds": [{"atoms": "N7–H27", "length_ang": 1.235, "bond_order": 0.49}, {"atoms": "O11–H27", "length_ang": 1.29, "bond_order": 0.37}]}, {"point": "intermediate 6", "what": "an adduct", "molecules": "Si₄H₁₃N₃F₂ + OH⁻ + 2 H₂O", "free_energy_at_25_C_kJ_per_mol": {"ωB97M-V": 61.0, "PBE0-D3(BJ)": 64.0, "r²SCAN-D4": 48.5, "LC-ωPBE-D3(BJ)": 69.4, "CCSD(T)": 66.0, "ωB97M-V in C-PCM": 60.8}, "energy_without_thermal_terms_by_ωB97M-V_kJ_per_mol": -20.0, "centre": "Si2", "centre's_charge": 1.83, "centre's_neighbours": [{"atoms": "Si2–N7", "group": "NH₂(Si), which leaves", "length_ang": 1.975, "bond_order": 0.45, "charge": -0.96, "hydrogen_bonds_accepted": 0}, {"atoms": "Si2–F1", "group": "F", "length_ang": 1.725, "bond_order": 0.47, "charge": -0.62, "hydrogen_bonds_accepted": 0, "angle_from_the_leaving_atom": 176}, {"atoms": "Si2–N3", "group": "NH(Si)", "length_ang": 1.736, "bond_order": 0.75, "charge": -1.18, "hydrogen_bonds_accepted": 1, "angle_from_the_leaving_atom": 91}, {"atoms": "Si2–N5", "group": "NH(Si)", "length_ang": 1.72, "bond_order": 0.78, "charge": -1.19, "hydrogen_bonds_accepted": 0, "angle_from_the_leaving_atom": 91}, {"atoms": "Si2–F9", "group": "F", "length_ang": 1.658, "bond_order": 0.56, "charge": -0.6, "hydrogen_bonds_accepted": 0, "angle_from_the_leaving_atom": 87}]}, {"point": "saddle 7", "what": "Between the two ends of its descents, Si2–N7 breaks.", "unstable_mode_per_cm": "134i", "that_mode_mostly_changes": ["Si2–N7"], "free_energy_at_25_C_kJ_per_mol": {"ωB97M-V": 80.4, "PBE0-D3(BJ)": 85.8, "r²SCAN-D4": 70.5, "LC-ωPBE-D3(BJ)": 94.0, "CCSD(T)": 87.3, "ωB97M-V in C-PCM": 76.2}, "energy_without_thermal_terms_by_ωB97M-V_kJ_per_mol": 12.2, "centre": "Si2", "centre's_charge": 1.9, "centre's_neighbours": [{"atoms": "Si2–N7", "group": "NH₂(Si), which leaves", "length_ang": 2.507, "bond_order": 0.17, "charge": -0.99, "hydrogen_bonds_accepted": 0}, {"atoms": "Si2–F1", "group": "F", "length_ang": 1.628, "bond_order": 0.61, "charge": -0.59, "hydrogen_bonds_accepted": 0, "angle_from_the_leaving_atom": 77}, {"atoms": "Si2–N3", "group": "NH(Si)", "length_ang": 1.703, "bond_order": 0.78, "charge": -1.21, "hydrogen_bonds_accepted": 0, "angle_from_the_leaving_atom": 86}, {"atoms": "Si2–N5", "group": "NH(Si)", "length_ang": 1.696, "bond_order": 0.83, "charge": -1.2, "hydrogen_bonds_accepted": 0, "angle_from_the_leaving_atom": 82}, {"atoms": "Si2–F9", "group": "F", "length_ang": 1.662, "bond_order": 0.55, "charge": -0.61, "hydrogen_bonds_accepted": 0, "angle_from_the_leaving_atom": 169}]}, "the products' complex"], "barrier_at_25_C_kJ_per_mol": {"ωB97M-V": 80.4, "PBE0-D3(BJ)": 85.8, "r²SCAN-D4": 70.5, "LC-ωPBE-D3(BJ)": 94.0, "CCSD(T)": 87.3, "ωB97M-V in C-PCM": 76.2}}, "other_minima": [{"point": "intermediate 7", "what": "an adduct", "molecules": "Si₄H₁₄N₃OF + F⁻ + 2 H₂O", "free_energy_at_25_C_kJ_per_mol": {"ωB97M-V": 22.9, "PBE0-D3(BJ)": 29.5, "r²SCAN-D4": 16.7, "LC-ωPBE-D3(BJ)": 28.4, "CCSD(T)": 29.1, "ωB97M-V in C-PCM": 23.9}, "energy_without_thermal_terms_by_ωB97M-V_kJ_per_mol": -62.4, "note": "It's the same molecule as intermediate 2, but for its conformer and any protons away from the centre, with a like group named as the one that leaves. So no saddle need be crossed between them.", "centre": "Si2", "centre's_charge": 1.79, "centre's_neighbours": [{"atoms": "Si2–N7", "group": "NH₂(Si), which leaves", "length_ang": 1.998, "bond_order": 0.42, "charge": -0.95, "hydrogen_bonds_accepted": 0}, {"atoms": "Si2–F1", "group": "F", "length_ang": 1.737, "bond_order": 0.46, "charge": -0.62, "hydrogen_bonds_accepted": 0, "angle_from_the_leaving_atom": 178}, {"atoms": "Si2–N3", "group": "NH(Si)", "length_ang": 1.735, "bond_order": 0.76, "charge": -1.18, "hydrogen_bonds_accepted": 0, "angle_from_the_leaving_atom": 91}, {"atoms": "Si2–N5", "group": "NH(Si)", "length_ang": 1.732, "bond_order": 0.76, "charge": -1.19, "hydrogen_bonds_accepted": 0, "angle_from_the_leaving_atom": 91}, {"atoms": "Si2–O12", "group": "OH", "length_ang": 1.692, "bond_order": 0.66, "charge": -0.88, "hydrogen_bonds_accepted": 1, "angle_from_the_leaving_atom": 86}]}], "net_reaction": {"about": "That bond's reaction with the neutral reagent, between separate molecules in the continuum with no explicit water, each at 1 mol/L but for water, which is pure. Against eight measured equilibria, ωB97M-V's net reactions are 28 kJ/mol (109%) too favourable for the four in which HF replaces a borate's OH, and 6 (47%) off on average for the rest. Against the NBS tables (Wagman et al., J. Phys. Chem. Ref. Data 11, Suppl. 2, 1982), ωB97M-V in SMD hydrates a lone HF 14 kJ/mol (43%) too weakly, and a water 4 kJ/mol (16%) too strongly, which by itself makes the side with HF too high.", "smiles": "F + F[Si](N[SiH3])(N[SiH3])N[SiH3] >> F[Si](F)(N[SiH3])N[SiH3] + N[SiH3]", "free_energy_at_25_C_kJ_per_mol": {"ωB97M-V": -67.5, "PBE0-D3(BJ)": -61.6, "r²SCAN-D4": -72.6, "LC-ωPBE-D3(BJ)": -59.2, "CCSD(T)": -67.9, "ωB97M-V in C-PCM": -68.1}, "energy_without_thermal_terms_by_ωB97M-V_kJ_per_mol": -60.4}, "other_saddles_or_held_points": {"about": "These are the structures' own B3LYP-D4 energies, with no thermal terms, above the reactants' complex. None is on the paths above.", "list": [{"between": ["intermediate 7", "intermediate 1"], "is_a_saddle": true, "energy_kJ_per_mol": 37.7, "changing_bonds_ang": ["N–H 1.34", "F–H 1.24", "O–H 1.12", "O–H 1.18"]}, {"between": ["intermediate 7", "intermediate 4"], "is_a_saddle": true, "energy_kJ_per_mol": 58.9, "changing_bonds_ang": ["Si–F 2.49"]}]}, "starts_in_the_search": 8726, "series": ["SiF–NHSiH₃, with F or NHSiH₃ on the centre, in which what changes is the number of NHSiH₃ groups on the centre", "Si(NHSiH₃)₂F–NHSiH₃ with each etchant"], "structures_ang": {"the separate cluster": ["F 2.335 0.497 1.567", "Si 1.005 0.212 0.675", "N 0.763 -1.472 0.594", "Si -0.725 -2.318 0.884", "N 1.253 0.856 -0.883", "Si 0.947 0.055 -2.392", "N -0.323 0.971 1.425", "Si -1.495 1.994 0.653", "H 1.566 -2.056 0.354", "H -1.124 -2.294 2.315", "H -0.524 -3.727 0.468", "H -1.836 -1.725 0.099", "H 1.613 1.810 -0.951", "H 1.922 -1.033 -2.667", "H 1.054 1.072 -3.465", "H -0.410 -0.544 -2.410", "H -0.460 0.817 2.426", "H -0.924 3.302 0.241", "H -2.584 2.236 1.629", "H -2.053 1.347 -0.560"], "the reactants' complex": ["F -0.631 -2.926 -0.320", "Si 0.115 -1.500 -0.032", "N -0.006 -1.133 1.624", "Si 1.282 -1.101 2.775", "N -0.622 -0.303 -0.988", "Si -0.924 -0.309 -2.689", "N 1.744 -1.766 -0.479", "Si 2.825 -0.603 -1.169", "F -1.745 1.857 0.492", "O 0.666 2.534 1.248", "O -2.638 0.195 2.277", "O -2.707 2.843 -1.720", "H -0.917 -0.791 1.958", "H 0.706 -0.700 4.082", "H 1.928 -2.432 2.926", "H 2.356 -0.139 2.414", "H -1.020 0.493 -0.460", "H -2.373 -0.409 -3.010", "H -0.409 0.925 -3.336", "H -0.232 -1.486 -3.269", "H 2.120 -2.707 -0.351", "H 4.214 -1.097 -1.001", "H 2.578 -0.374 -2.618", "H 2.673 0.705 -0.484", "H -0.246 2.269 0.953", "H 1.251 1.866 0.861", "H -3.376 -0.291 1.881", "H -2.352 0.846 1.578", "H -1.936 3.054 -2.266", "H -2.327 2.480 -0.875"], "saddle 1": ["F -1.007 1.586 -0.878", "Si -0.080 0.324 -0.307", "N -0.493 -0.855 -1.503", "Si -1.407 -0.535 -2.945", "N -0.791 0.136 1.239", "Si -1.767 1.286 2.072", "N 1.446 1.097 -0.440", "Si 1.781 2.635 -1.149", "F -0.317 -2.678 2.022", "O 2.930 -0.252 2.487", "O -2.081 -2.903 0.102", "O 1.339 -1.501 0.589", "H 0.159 -1.634 -1.591", "H -1.461 -1.798 -3.722", "H -2.787 -0.113 -2.605", "H -0.813 0.518 -3.812", "H -0.709 -0.783 1.687", "H -1.893 0.845 3.485", "H -3.143 1.426 1.518", "H -1.149 2.637 2.039", "H 2.248 0.603 -0.055", "H 1.306 2.724 -2.554", "H 1.159 3.766 -0.409", "H 3.253 2.822 -1.132", "H 2.546 0.637 2.523", "H -1.717 -2.210 -0.482", "H 2.383 -0.722 1.815", "H -1.452 -2.882 0.874", "H 1.795 -2.093 -0.027", "H 0.722 -2.082 1.160"], "intermediate 1": ["F -0.947 1.365 -0.315", "Si -0.572 -0.177 0.458", "N -0.560 -0.935 -1.106", "Si -0.739 -0.157 -2.628", "N -2.035 -0.025 1.394", "Si -3.229 1.206 1.248", "N 0.918 0.553 1.064", "Si 1.110 2.251 1.366", "F 1.476 -3.293 0.522", "O 2.768 -2.408 -1.716", "O 2.777 0.334 -1.129", "O -0.184 -1.797 1.244", "H -0.389 -1.937 -1.145", "H 0.293 0.883 -2.898", "H -0.592 -1.203 -3.677", "H -2.064 0.487 -2.832", "H -2.282 -0.803 2.002", "H -4.329 0.859 2.192", "H -3.836 1.308 -0.108", "H -2.750 2.564 1.612", "H 1.455 -0.036 1.701", "H 2.318 2.409 2.221", "H 1.336 3.026 0.121", "H -0.032 2.871 2.086", "H 2.300 -2.760 -0.929", "H 2.786 -1.437 -1.561", "H 2.107 0.381 -0.400", "H 2.368 0.819 -1.862", "H -0.168 -1.782 2.213", "H 0.698 -2.570 0.862"], "saddle 2": ["F -0.240 -0.539 1.428", "Si -0.737 0.288 -0.175", "N 0.919 -0.187 -0.787", "Si 1.027 -1.509 -1.949", "N -0.747 1.745 0.772", "Si -0.289 1.932 2.421", "N -1.962 -0.943 -0.244", "Si -2.259 -2.212 0.877", "F 0.239 3.176 -2.488", "O 1.726 -2.242 2.100", "O 2.031 1.915 -1.641", "O -1.255 0.996 -1.658", "H 1.532 0.927 -1.280", "H 2.446 -1.640 -2.367", "H 0.589 -2.796 -1.358", "H 0.195 -1.194 -3.128", "H -1.040 2.591 0.289", "H 1.114 1.537 2.715", "H -1.164 1.228 3.396", "H -0.398 3.388 2.729", "H 2.478 -1.664 2.295", "H -3.409 -2.994 0.336", "H -1.132 -3.168 1.038", "H -2.655 -1.758 2.236", "H -2.590 -0.892 -1.044", "H 2.653 1.693 -2.352", "H 0.998 -1.625 1.864", "H 1.183 2.566 -2.088", "H 1.520 -0.415 0.013", "H -0.772 1.795 -1.950"], "intermediate 2": ["F -0.694 -0.349 2.214", "Si -0.461 -0.255 0.494", "N -0.249 -0.079 -1.485", "Si 0.969 -1.013 -2.412", "N 1.155 0.341 0.759", "Si 2.001 0.263 2.271", "N -0.820 -1.944 0.349", "Si -1.175 -3.028 1.647", "F 0.201 2.475 -2.301", "O -1.722 0.853 0.338", "O -2.366 2.630 -1.759", "O 0.911 3.298 0.066", "H -0.086 0.937 -1.723", "H 2.298 -0.668 -1.867", "H 0.683 -2.454 -2.248", "H 0.872 -0.626 -3.836", "H 1.772 0.452 -0.042", "H 1.460 1.208 3.279", "H 3.407 0.657 1.987", "H 2.027 -1.092 2.880", "H -1.421 2.664 -2.059", "H -0.071 -3.149 2.633", "H -1.387 -4.368 1.037", "H -2.409 -2.681 2.401", "H -2.305 2.015 -0.999", "H -1.181 -0.270 -1.875", "H 0.951 2.430 0.508", "H -0.876 -2.369 -0.573", "H 0.658 3.048 -0.866", "H -2.142 1.074 1.182"], "saddle 3": ["F 0.346 -1.100 1.062", "Si -0.404 -0.052 -0.074", "N 0.927 -0.870 -1.338", "Si 0.671 -0.486 -3.067", "N -0.993 0.954 1.261", "Si -0.972 0.600 2.930", "N -1.669 -1.219 -0.480", "Si -1.833 -2.829 0.062", "F 1.539 1.138 0.121", "O 0.875 3.432 -0.800", "O 2.973 0.844 2.261", "O -0.788 1.068 -1.322", "H 1.831 -0.500 -1.023", "H 1.544 -1.421 -3.827", "H -0.724 -0.745 -3.463", "H 1.124 0.888 -3.346", "H -1.422 1.837 0.997", "H 0.384 0.562 3.556", "H -1.607 -0.701 3.282", "H -1.730 1.667 3.645", "H 1.249 2.591 -0.412", "H -2.075 -2.976 1.526", "H -2.994 -3.451 -0.635", "H -0.633 -3.665 -0.235", "H -2.393 -0.881 -1.110", "H 2.404 0.950 1.449", "H 1.426 3.622 -1.574", "H 2.336 0.691 2.975", "H 0.962 -1.882 -1.177", "H -0.354 1.935 -1.244"], "intermediate 3": ["F 1.774 0.262 1.745", "Si 0.813 0.568 0.334", "N -0.182 1.897 1.119", "Si -1.250 1.580 2.433", "N 2.134 -0.765 -0.548", "Si 1.951 -2.489 -0.131", "N -0.302 -0.788 0.781", "Si -1.688 -1.249 -0.107", "F 1.999 1.744 -0.148", "O 0.509 -0.821 -3.440", "O -1.707 2.977 -0.920", "O 0.056 0.637 -1.269", "H -1.219 2.616 -0.118", "H -2.548 1.014 1.986", "H -0.729 0.676 3.498", "H -1.555 2.880 3.101", "H 3.068 -0.428 -0.295", "H 1.890 -2.667 1.331", "H 3.169 -3.188 -0.626", "H 0.787 -3.059 -0.831", "H -0.193 -1.211 1.699", "H -2.449 -2.233 0.724", "H -1.415 -1.937 -1.400", "H -2.642 -0.149 -0.422", "H 0.377 2.737 1.281", "H 0.050 -1.656 -3.269", "H -0.498 1.423 -1.400", "H -2.567 2.530 -0.905", "H 0.298 -0.260 -2.641", "H 2.070 -0.640 -1.564"], "intermediate 4": ["F 0.608 0.404 -0.790", "Si -0.764 -0.052 0.178", "N -0.200 -1.756 0.125", "Si 1.195 -2.380 -0.632", "N 0.053 0.387 1.753", "Si 0.540 -0.837 2.862", "N -1.671 -0.257 -1.751", "Si -0.879 0.551 -3.124", "F -1.349 1.596 0.010", "O 0.474 3.643 0.111", "O 2.355 1.846 1.242", "O -2.320 -0.540 0.812", "H -0.849 -2.447 0.496", "H 1.190 -2.304 -2.123", "H 1.306 -3.829 -0.292", "H 2.462 -1.732 -0.197", "H 1.550 1.257 1.381", "H 0.832 -0.168 4.167", "H -0.461 -1.898 3.164", "H 1.794 -1.519 2.450", "H -2.637 0.062 -1.634", "H 0.348 -0.181 -3.487", "H -0.614 1.964 -2.796", "H -1.803 0.515 -4.290", "H 1.228 3.140 0.488", "H -0.217 2.955 0.019", "H 2.819 1.445 0.492", "H -1.734 -1.269 -1.898", "H -2.865 0.224 1.041", "H -0.390 1.179 2.222"], "saddle 4": ["F 0.590 0.394 -0.732", "Si -0.717 -0.041 0.295", "N -0.196 -1.741 0.180", "Si 1.174 -2.361 -0.631", "N 0.075 0.389 1.854", "Si 0.578 -0.837 2.958", "N -1.742 -0.310 -1.941", "Si -0.977 0.556 -3.252", "F -1.320 1.572 0.047", "O 0.524 3.623 0.086", "O 2.389 1.863 1.303", "O -2.300 -0.526 0.806", "H -0.857 -2.432 0.529", "H 1.132 -2.247 -2.118", "H 1.272 -3.819 -0.328", "H 2.454 -1.737 -0.202", "H 1.595 1.272 1.457", "H 0.880 -0.170 4.259", "H -0.425 -1.898 3.254", "H 1.825 -1.514 2.519", "H -2.713 -0.049 -1.760", "H 0.316 -0.089 -3.565", "H -0.788 1.973 -2.872", "H -1.802 0.541 -4.495", "H 1.270 3.128 0.489", "H -0.171 2.938 0.009", "H 2.881 1.427 0.592", "H -1.713 -1.327 -2.029", "H -2.876 0.233 0.965", "H -0.355 1.189 2.322"], "the products' complex": ["F 0.875 -2.280 0.560", "Si -0.551 -1.818 -0.374", "N 0.395 -0.724 -1.336", "Si -0.161 0.250 -2.639", "N -1.355 -1.290 1.082", "Si -2.976 -0.719 1.208", "N 0.211 1.455 1.579", "Si 0.313 2.794 0.480", "F -1.965 -1.387 -1.294", "O 3.692 0.600 -0.814", "O 2.463 -0.245 1.509", "O -0.747 -3.416 -0.880", "H 1.380 -0.632 -1.101", "H 1.014 0.998 -3.168", "H -1.185 1.256 -2.251", "H -0.728 -0.530 -3.772", "H -0.887 -1.509 1.960", "H -3.198 0.549 0.466", "H -4.013 -1.686 0.755", "H -3.233 -0.443 2.648", "H -0.353 0.647 1.287", "H -1.000 3.298 -0.009", "H 1.113 2.395 -0.702", "H 1.001 3.898 1.194", "H 3.254 0.306 0.023", "H 3.031 1.165 -1.242", "H 1.739 0.429 1.604", "H -0.043 1.691 2.540", "H -0.065 -4.005 -0.528", "H 1.978 -1.044 1.215"], "saddle 5": ["F -1.101 1.633 1.336", "Si -0.278 0.615 0.300", "N -1.365 0.477 -1.024", "Si -2.905 -0.292 -1.000", "N -0.237 -0.736 1.358", "Si -0.752 -0.804 3.003", "N 1.082 1.621 0.037", "Si 1.361 3.203 0.669", "F 1.108 -0.835 -0.991", "O 0.942 0.167 -3.413", "O -0.132 -3.112 -1.442", "O 3.259 -1.263 0.467", "H -0.940 0.593 -1.946", "H -2.848 -1.765 -1.236", "H -3.778 0.280 -2.057", "H -3.527 -0.084 0.330", "H 0.175 -1.585 0.978", "H -2.213 -0.581 3.164", "H -0.064 0.197 3.860", "H -0.430 -2.161 3.515", "H 1.829 1.219 -0.526", "H 2.662 3.674 0.132", "H 0.306 4.170 0.268", "H 1.432 3.232 2.154", "H 1.038 -0.244 -2.516", "H 0.616 -0.549 -3.977", "H 0.314 -2.244 -1.272", "H -1.079 -2.911 -1.390", "H 3.071 -0.811 1.302", "H 2.452 -1.103 -0.084"], "intermediate 5": ["F 0.473 0.965 1.455", "Si -0.727 0.006 0.579", "N -1.788 0.134 1.954", "Si -1.422 0.813 3.489", "N 0.436 -1.282 0.451", "Si 2.081 -1.241 0.942", "N -0.746 1.257 -0.668", "Si -0.332 2.915 -0.378", "F -1.924 -0.921 -0.305", "O 1.402 0.530 -2.417", "O 1.258 -2.152 -2.933", "O -1.423 -2.696 -2.347", "H -2.696 -0.319 1.867", "H -0.252 0.187 4.164", "H -1.172 2.279 3.466", "H -2.605 0.586 4.366", "H 0.143 -2.116 -0.053", "H 2.274 -1.090 2.409", "H 2.884 -0.170 0.289", "H 2.694 -2.542 0.552", "H -1.485 1.135 -1.361", "H -0.938 3.492 0.851", "H -0.839 3.703 -1.535", "H 1.135 3.124 -0.302", "H 2.210 0.683 -1.902", "H 1.335 -1.178 -2.768", "H 1.463 -2.264 -3.873", "H -1.621 -2.062 -1.629", "H 0.663 0.746 -1.790", "H -0.482 -2.521 -2.573"], "saddle 6": ["F -2.178 1.261 -0.846", "Si -0.802 0.193 -0.970", "N -1.814 -1.118 -0.465", "Si -3.445 -0.993 0.086", "N 0.073 1.248 0.094", "Si -0.411 2.832 0.582", "N 0.708 -0.969 -1.211", "Si 2.061 -0.423 -2.212", "F -0.751 0.553 -2.595", "O 3.046 0.527 1.256", "O 1.551 -1.649 1.068", "O -0.268 -0.561 2.699", "H -1.391 -2.036 -0.349", "H -3.856 -2.356 0.524", "H -3.621 -0.082 1.247", "H -4.400 -0.561 -0.969", "H 1.034 1.010 0.339", "H -0.712 3.747 -0.550", "H 0.734 3.415 1.335", "H -1.587 2.840 1.489", "H 0.408 -1.074 2.176", "H 3.286 -1.161 -1.813", "H 2.281 1.024 -2.009", "H 1.791 -0.699 -3.643", "H 2.545 -0.341 1.244", "H 2.803 0.940 2.098", "H 1.122 -1.334 -0.106", "H 1.933 -2.538 1.048", "H -0.500 0.148 2.076", "H 0.360 -1.843 -1.624"], "intermediate 6": ["F -2.126 1.372 -0.858", "Si -0.795 0.277 -0.912", "N -1.799 -0.974 -0.249", "Si -3.511 -0.863 0.008", "N 0.172 1.369 0.000", "Si -0.354 2.853 0.705", "N 0.717 -0.980 -1.107", "Si 2.034 -0.537 -2.241", "F -0.767 0.417 -2.563", "O 3.108 0.722 0.920", "O 1.766 -1.436 1.350", "O -0.506 -1.052 2.601", "H -1.429 -1.922 -0.198", "H -3.957 -2.205 0.467", "H -3.868 0.122 1.059", "H -4.282 -0.526 -1.217", "H 1.132 1.115 0.244", "H -0.752 3.880 -0.293", "H 0.801 3.396 1.471", "H -1.487 2.694 1.653", "H 0.391 -1.241 2.171", "H 3.272 -1.219 -1.799", "H 2.225 0.925 -2.228", "H 1.655 -1.011 -3.588", "H 2.642 -0.157 1.152", "H 3.101 1.237 1.740", "H 1.128 -1.203 -0.136", "H 2.241 -2.273 1.450", "H -1.082 -0.907 1.830", "H 0.331 -1.874 -1.432"], "saddle 7": ["F 2.303 1.663 0.243", "Si 0.708 1.533 -0.059", "N 0.342 0.742 -1.522", "Si 0.882 1.074 -3.123", "N -0.397 1.466 1.225", "Si -1.343 2.764 1.865", "N 1.310 -0.746 0.794", "Si 1.992 -1.784 -0.432", "F 0.550 3.138 -0.458", "O -0.703 -3.751 1.366", "O -1.967 -1.065 -0.854", "O -1.393 -1.244 1.676", "H -0.396 0.029 -1.418", "H 2.115 1.895 -3.041", "H 1.180 -0.192 -3.843", "H -0.114 1.819 -3.941", "H -0.723 0.522 1.506", "H -0.491 3.865 2.382", "H -2.285 3.364 0.881", "H -2.144 2.211 2.987", "H 1.954 -0.508 1.550", "H 0.905 -2.271 -1.308", "H 2.989 -1.026 -1.225", "H 2.689 -2.967 0.144", "H -0.778 -3.903 0.413", "H 0.443 -1.097 1.224", "H -2.686 -0.425 -0.958", "H -2.151 -1.207 2.277", "H -1.801 -1.115 0.152", "H -0.989 -2.784 1.495"], "intermediate 7": ["F 0.447 -2.257 -1.217", "Si 0.362 -0.821 -0.244", "N 1.807 -1.309 0.583", "Si 2.725 -2.737 0.271", "N 0.370 0.182 -1.656", "Si 0.540 -0.345 -3.287", "N 0.207 0.790 0.927", "Si -0.497 0.572 2.562", "F -1.230 2.561 -0.541", "O -1.871 3.986 1.526", "O -3.066 0.662 -0.579", "O -1.146 -1.264 0.385", "H 2.198 -0.706 1.303", "H 3.279 -2.808 -1.106", "H 3.876 -2.720 1.215", "H 1.970 -3.995 0.512", "H 0.086 1.156 -1.543", "H 1.812 -1.074 -3.526", "H 0.543 0.871 -4.145", "H -0.563 -1.220 -3.773", "H -0.365 1.504 0.406", "H -0.043 -0.713 3.128", "H -1.966 0.640 2.455", "H -0.002 1.681 3.412", "H -2.573 3.487 1.967", "H -2.518 -0.073 -0.239", "H -1.643 3.443 0.718", "H 1.136 1.222 0.994", "H -1.447 -2.138 0.097", "H -2.427 1.421 -0.606"]}, "run_times": ["search by a learned potential (OrbMol-v2) plus a model of solvation (30 atoms): 723 s on 32 vCPUs (AMD EPYC).", "convergence of saddles, with the descents to their ends, by B3LYP-D4 in C-PCM water, in PySCF, 9 runs (30 atoms): 384 to 890 s each on 16 vCPUs (AMD EPYC).", "relaxation of the lowest candidates by B3LYP-D4 in C-PCM water, in PySCF, 9 runs (30 atoms): 282 to 610 s each on 16 vCPUs (AMD EPYC, Intel Xeon).", "vibrations by B3LYP-D4 in C-PCM water, in PySCF, 16 runs (30 atoms): 657 to 1,115 s each on 32 vCPUs (AMD EPYC, Intel Xeon).", "def2-TZVPD single points in PySCF, in four functionals in SMD water, and in ωB97M-V also in C-PCM and a vacuum, 17 runs (30 atoms): 528 to 935 s each on 8 vCPUs (AMD EPYC, Intel Xeon).", "search by a learned potential (OrbMol-v2) plus a model of solvation, 3 runs (10 to 20 atoms): 138 to 217 s each on 16 vCPUs (AMD EPYC, Intel Xeon).", "relaxation of the lowest candidates by B3LYP-D4 in C-PCM water, in PySCF (20 atoms): 279 s on 8 vCPUs (AMD EPYC).", "vibrations by B3LYP-D4 in C-PCM water, in PySCF, 2 runs (15 to 20 atoms): 170 to 279 s each on 16 vCPUs (AMD EPYC).", "relaxation of the lowest candidates by B3LYP-D4 in C-PCM water, in PySCF, 4 runs (2 to 15 atoms): 12 to 218 s each on 4 vCPUs (AMD EPYC, Intel Xeon).", "vibrations by B3LYP-D4 in C-PCM water, in PySCF, 3 runs (2 to 10 atoms): 7 to 75 s each on 4 vCPUs (AMD EPYC, Intel Xeon).", "search by a learned potential (OrbMol-v2) plus a model of solvation, 2 runs (2 to 7 atoms): 11 to 22 s each on 4 vCPUs (AMD EPYC).", "def2-TZVPD single points in PySCF, in four functionals in SMD water, and in ωB97M-V also in C-PCM and a vacuum, 5 runs (2 to 20 atoms): 11 to 386 s each on 4 vCPUs (AMD EPYC, Intel Xeon)."]}